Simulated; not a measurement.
{"formula": "K3YF6", "space_group": "P2_1/c", "property": "lattice thermal conductivity", "of": {"temperature_K": 300}, "method": {"name": "the phonons' Boltzmann equation by relaxation times, with three-phonon and isotope scattering, and wave-like tunnelling between branches, on forces from r²SCAN", "program": "The DFT code and phono3py 4.13, with our own scripts for the force constants", "known_error": "In our tests near 300 K, some in PBEsol, crystals that were too anharmonic for this method or had imaginary modes came out at 0.3 to 4 times the measured value."}, "notes": ["The crystal is taken as perfectly ordered, and any mixing of its elements on one kind of site, as in a solid solution, would usually lower the conductivity, and greatly if their masses differ widely.", "An element's sites are numbered in the order in which the structure lists them.", "Wavevectors q are in the reciprocal axes of the conventional cell.", "The remaining notes are on the crystal's structure and ground state.", "The gap of a halide in r²SCAN is typically 25 to 35% too narrow, by our tests."], "caution": "Some of these results are doubtful; see the notes after them.", "structure": {"cell": {"a": 6.291, "b": 6.57, "c": 10.805, "beta": 124.17}, "sites": [["K", "2a", 0, 0, 0], ["K", "4e", 0.2224, 0.0556, 0.7426], ["Y", "2d", 0.5, 0, 0.5], ["F", "4e", 0.1706, 0.1786, 0.4496], ["F", "4e", 0.2507, 0.7328, 0.4225], ["F", "4e", 0.3965, 0.0643, 0.2751]], "relaxed_in": "r²SCAN", "starting_structure": "a calculated one from the Materials Project"}, "values": {"conductivity_W_per_m_K": null}, "ground_state": {"method": "r²SCAN", "program": "dft", "energy_above_hull_meV_per_atom": 22, "magnetic_order": "none"}, "notes_on_the_results": {"notes": ["The conductivity isn't settled, since the fitted force constants give imaginary phonons, among them one of 6i cm⁻¹ at q = (1/2, 0, 0) (in the Brillouin zone of P2_1/c), with 69% of its kinetic energy on F (38% on F1 and 17% on F3) and 31% on K (20% on K2 and 11% on K1), which may be the fit's error or a real instability.", "With the imaginary modes simply left out, phono3py gives 0.70 W/(m K) at 300 K, as a mean over directions, with principal values from 0.69 to 0.70. That is by relaxation times and tunnelling, and without four-phonon scattering. It may be far off, and counts as no value. In our test in DFT, five real crystals with modes of up to 110i cm⁻¹ came out at 0.3 to 1.9 times their measured conductivities.", "In its harmonic spectrum, by frozen waves, a mode at Γ or on the zone's boundary is too soft, beside the calculation's noise, to be sure of its frequency or that it's real."]}, "run_times": {"this_property": ["Drawing of randomly displaced supercells: 2 s on 4 vCPUs (AMD EPYC).", "r²SCAN single point, 70 runs: from 5 s (60 atoms, 4 k-points) to 21 s (100 atoms, 4 k-points) on 16 vCPUs (AMD EPYC), summing to 14 min.", "r²SCAN single point, 4 runs (80 atoms, 2 k-points): 16 to 19 s each on 4 vCPUs (AMD EPYC), summing to 70 s.", "r²SCAN DFPT permittivity and Born charges with their ground state (20 atoms, 24 k-points, further k-points of its own for the field's response): 15 s on 16 vCPUs (Intel Xeon).", "phono3py, harmonic phonons, after a fit of force constants to given forces (20 atoms, 315 q-points): 2.0 min on 16 vCPUs (AMD EPYC).", "phono3py, phonon Boltzmann transport by relaxation times with three-phonon scattering, after a fit of force constants to given forces (20 atoms, 315 q-points): 3.9 min on 16 vCPUs (AMD EPYC).", "Together these used 5.6 vCPU-hours."]}}